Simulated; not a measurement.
{"formula": "Ba2GeN", "space_group": "Pnma", "property": "magnetic ground state among collinear orders", "method": {"name": "r²SCAN+rVV10", "program": "dft", "known_error": "On metals with no moment on V to Ni or in an f shell in our tests, it told rightly whether a magnet has a net moment or is an antiferromagnet in 4 of 7, gave moments to 7 of 18 that have no magnetic order, and made weak magnets' moments several times too large. Its competing phases and elements may have used any of our builds. Put on one zero, their energies agreed within 0.13 meV per atom in nine of ten, but about one magnetic run in fifty ended in another state."}, "notes": ["The moments are spins alone, and a site's is that within a sphere whose radius is about 0.4 of its atom's shortest bond."], "caution": "Some of these results are doubtful; see the notes after them.", "values": {"magnetic_order": "ferromagnetic", "kind_of_order_is_decided_in_this_method": false, "net_moment_μB_per_formula_unit": 0.4, "magnetisation_T": 0.042, "site_moments_μB": {"N": 0.07}, "spin_polarisation_at_fermi_level_percent": -20, "list_of_orders": [{"order": "parallel spins", "energy_meV_per_magnetic_atom": 0}, {"order": "no moments", "energy_meV_per_magnetic_atom": 1.3}]}, "structure": {"cell": {"a": 7.7, "b": 5.667, "c": 10.092}, "sites": [["Ba", "4c", 0.0267, 0.25, 0.2036], ["Ba", "4c", 0.1615, 0.25, 0.5742], ["Ge", "4c", 0.2326, 0.25, 0.9041], ["N", "4c", 0.3461, 0.25, 0.069]], "relaxed_in": "r²SCAN+rVV10", "starting_structure": "a calculated one from the Alexandria database"}, "ground_state": {"method": "r²SCAN+rVV10", "program": "dft", "energy_above_hull_meV_per_atom": 25}, "notes_on_the_results": {"notes": ["By their coarse meshes of k-points, the list's energies can be several meV off.", "The polarisation is averaged over about 0.1 eV, and is negative since it favours the minority spin.", "The magnetic order is undecided, since the lowest states are too close to rank with confidence. One of them has no moments, and the values are for another. DFT often gives a metal weak moments that the real one lacks, so this one's may not be real.", "No state is clearly lower than this one, of those found from seven collinear starts. The list's distances and energies, per N, are from rougher runs with fewer k-points, on the structure relaxed from parallel spins. With the full k-points, and relaxed only where that promised a gain, the best other state lies 0.8 meV per N higher. Most of the moment lies outside the spheres of the atoms that count as magnetic, so these energies aren't couplings between those atoms' spins. One rougher run, whose opposed spins are slight within the atomic spheres, ended 2.8 meV per N above parallel spins, and isn't counted among the other states."]}}